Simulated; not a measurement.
{"formula": "BaPt2BiSb", "space_group": "P2_1/m", "property": "Bader charges", "method": {"name": "r²SCAN+rVV10, with Bader's analysis of the density", "program": "our DFT code", "known_error": "In our tests on over 100 crystals, our DFT code's and VASP's mean charges of an element differed by 0.01 e in the median, and by about 0.3 e at most, in perchlorates, where our DFT code's match a calculation with all the electrons."}, "notes": ["Sites are numbered by element in the order of the structure's list, and are given only where an element's atoms differ by 0.05 e or more.", "A Bader charge is not an oxidation state: in a salt it's usually smaller, and in an alloy it also counts how the atoms share the space.", "Our own script averages the atoms' charges, and gives any maximum of the density on a bond between two like atoms of a non-metal or metalloid to those atoms.", "Electrons between the atoms, as in an electride, count as an atom's unless the density has a maximum there.", "The values leave out spin–orbit coupling."], "values": {"mean_charges_e": {"Ba": 1.31, "Pt": -0.98, "Bi": 0.28, "Sb": 0.36}, "charges_of_unlike_sites_e": {"Pt1": -1.08, "Pt2": -0.87}, "mean_basin_volumes_Å3": {"Ba": 25.4, "Pt": 25.5, "Bi": 25.2, "Sb": 22.7}}, "structure": {"cell": {"a": 4.865, "b": 4.768, "c": 10.719, "beta": 91.56}, "sites": [["Ba", "2e", 0.244, 0.25, 0.2397], ["Pt", "2e", 0.2527, 0.25, 0.6379], ["Pt", "2e", 0.8073, 0.25, 0.0015], ["Bi", "2e", 0.7493, 0.25, 0.5008], ["Sb", "2e", 0.291, 0.25, 0.8849]], "relaxed_in": "r²SCAN+rVV10", "starting_structure": "a calculated one from the Open Quantum Materials Database"}, "ground_state": {"method": "r²SCAN+rVV10", "program": "our DFT code", "energy_above_hull_meV_per_atom": 0, "magnetic_order": "none"}, "run_times": {"this_property": ["Our DFT code, r²SCAN+rVV10 single point with Bader charges (10 atoms, 360 k-points): 20 s on 16 vCPUs (AMD EPYC)."]}}